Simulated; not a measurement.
{"formula": "FeGaAl", "space_group": "Pmmm", "property": "magnetic moments under pressure", "method": {"name": "r²SCAN, from cells of slightly less and more volume with the shape and atoms relaxed, at 0 K", "program": "dft", "known_error": "In our tests of r²SCAN on three strongly magnetic metals, the net moment's fall with pressure was within 12% of the measured one in two of them, but three times too small in YFe₂, and in 29 crystals whose d ln m/d ln V was 1 or more, another meta-GGA found no magnetic order in half, and typically differed by a factor of two in the rest."}, "notes": ["The remaining notes are on the crystal's structure and ground state.", "r²SCAN puts the magnetic metals Cr, Fe and Co too low in energy beside many of their compounds, so one that has been made can seem unstable, most of all where that element is among its competing phases.", "r²SCAN can give a metal moments that are too large, or that the real one lacks, and can choose the wrong order."], "structure": {"cell": {"a": 2.6, "b": 4.206, "c": 4.24}, "sites": [["Fe", "1a", 0, 0, 0], ["Ga", "1f", 0.5, 0.5, 0], ["Al", "1d", 0.5, 0, 0.5]], "relaxed_in": "r²SCAN", "starting_structure": "a calculated one from the Alexandria database"}, "values": {"log_moment_slope_with_log_volume": 1.57, "hydrostatic_bulk_modulus_GPa": 108}, "ground_state": {"method": "r²SCAN", "program": "dft", "energy_above_hull_meV_per_atom": 12, "magnetic_order": "antiferromagnetic"}, "notes_on_the_results": {"notes": ["With 2% less and more volume (steps of 0.02 in ln V), and the shape and atoms relaxed, in the same magnetic order, the pressure changes by +2.27 and −2.07 GPa, which is a bulk modulus of 108 GPa. Each 1% of volume changes a by 0.23%, b by 0.37% and c by 0.40%.", "The integral of the spin density's size, which is 0.75 μB per atom, changes by −3.17% when squeezed and by +3.12% when stretched, so d ln m/d ln V is 1.57."]}, "run_times": {"this_property": ["r²SCAN relaxation in a fixed cell, 6 runs (6 atoms, 400 k-points, spin-polarised, 1 step): 6 to 9 s each on 16 vCPUs (AMD EPYC), summing to 45 s."]}}